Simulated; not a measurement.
{"material": "amorphous Hf₇₅Si₁₇Zr₈ oxide", "family": "amorphous high-κ oxides", "design": {"base": "Hf", "second": "Si", "second_percent": 17, "third": "Zr", "third_percent": 8, "fourth": null, "fourth_percent": 0, "nitrogen": 0}, "nominal_atomic_percent": {"Hf": 25.0, "O": 66.67, "Si": 5.67, "Zr": 2.67}, "method": "One cell of this glass, which learned potentials quenched from the melt and DFT then relaxed. One cell's values scatter about the glass's. Springs kept the hot anions from pairing. So fast a quench leaves more disorder than a real glass has, and the composition may really crystallise or unmix. VASP then calculated the cells in r²SCAN+rVV10 at one k-point, without spin. A cell counts as relaxed if no force is over 0.15 eV/Å. A learned potential proposes how the ions follow a strain or a field, and directions in which it slides are pinned. That can leave one cell's modulus a fifth too high. The moduli are Voigt's averages, an upper bound. Neighbours are counted within 1.32 times the cation's usual distance to its three nearest anions, and their means are over the cations. The mean bond length averages each kind of bond's median. The formation energy is from the elements' crystals and molecules, whose runs had their own cutoff and k-meshes, with no correction. The electrons' responses are plain r²SCAN's. The spectrum is of independent electrons on a finer mesh, with the empty bands raised by HSE06's shift. Tauc's line is fitted where α is 30,000 to 200,000 per cm, and no gap is given where it ends well below the cells' lowest transitions. The index is at 633 nm, from ε∞ in a finite field, with that spectrum's dispersion.", "check_against_measurements": {"summary": "Against measurements on dense films and bulk glasses of oxides and oxynitrides, this method's mean error, and its root-mean-square error in a change, were: density 1% low and 5% (45 cases); Young's modulus 18% low and 21% (29 cases); index 1% high and 3% (34 cases); dielectric constant κ 3% low and 37% (76 cases); Tauc gap 13% low and 23% (31 cases, and 1 with no value). Over amorphous materials of all sorts, they were 1% high and 2% for 50 bond lengths, and 1% high and 13% for 53 coordination numbers. No formation energy or thermal conductivity was compared.", "properties": {"density": {"bar": "met", "least_change_taken_as_resolved": "12%"}, "Young's modulus": {"bar": "missed, with an error in a change of 21% (23% among films), against a bar of 11% and 64% for predicting no change", "least_change_taken_as_resolved": "26%"}, "refractive index": {"bar": "missed, with an error in a change of 4.1% among films, against a bar of 3.5% and 19% for predicting no change", "least_change_taken_as_resolved": "7%"}, "dielectric constant κ": {"bar": "missed, with an error in a change of 37% (45% among films), against a bar of 15% and 90% for predicting no change", "least_change_taken_as_resolved": "57%"}, "Tauc gap": {"bar": "missed, with an error in a change of 23%, against a bar of 9% and 39% for predicting no change", "least_change_taken_as_resolved": "26%"}, "mean bond length": {"bar": "missed, with an error in a change of 2.7% among films, against a bar of 2% and 22% for predicting no change", "least_change_taken_as_resolved": "4%"}, "mean coordination number": {"bar": "missed, with an error in a change of 13% (15% among films), against a bar of 10% and 69% for predicting no change", "least_change_taken_as_resolved": "17%"}}}, "atoms_in_the_cell": {"Hf": 25, "O": 66, "Si": 5, "Zr": 3}, "density_g_per_cm3": 7.944, "youngs_modulus_gpa": 138.21, "mean_coordination": 5.879, "mean_bond_length_angstrom": 2.058, "formation_energy_ev_per_atom": -3.584, "bulk_modulus_gpa": 125.751, "shear_modulus_gpa": 52.479, "failures": [], "structure_from_the_learned_potential": {"cubic_cell_side_angstrom": 10.786, "positions_angstrom": {"Hf": [[6.16, 6.91, 4.817], [7.076, 3.439, 5.159], [8.146, 0.401, 6.034], [2.198, 7.838, 5.412], [8.98, 4.682, 2.317], [5.097, 2.544, 0.872], [9.696, 5.852, 5.608], [4.441, 4.579, 9.258], [4.991, 9.514, 6.235], [3.595, 7.753, 8.569], [6.874, 6.215, 7.801], [5.81, 5.58, 1.881], [2.045, 2.5, 9.328], [0.876, 2.354, 3.022], [3.826, 0.613, 3.198], [7.825, 1.209, 2.289], [8.622, 8.231, 2.81], [9.847, 8.395, 7.556], [1.026, 6.187, 2.822], [6.567, 10.273, 9.196], [3.471, 4.311, 3.934], [10.539, 2.8, 6.712], [5.589, 9.32, 2.064], [3.777, 2.392, 6.334], [1.857, 10.719, 7.199]], "O": [[7.454, 6.813, 9.577], [7.024, 2.23, 6.892], [5.644, 0.996, 2.284], [5.073, 9.086, 8.48], [3.364, 1.326, 1.315], [7.515, 9.997, 2.589], [3.007, 9.004, 7.031], [9.941, 9.627, 3.5], [0.957, 1.881, 0.278], [4.258, 7.88, 5.142], [6.424, 4.197, 8.492], [2.443, 0.465, 9.243], [4.209, 2.836, 8.134], [8.965, 3.92, 5.98], [9.713, 2.636, 2.19], [4.75, 7.343, 1.294], [1.349, 8.251, 3.478], [3.5, 3.242, 10.513], [8.864, 8.624, 0.743], [3.554, 9.729, 2.043], [5.117, 10.176, 4.24], [2.367, 6.657, 7.174], [6.015, 9.813, 0.219], [5.567, 4.606, 0.153], [3.802, 0.424, 6.35], [8.395, 6.933, 4.404], [2.341, 4.486, 8.552], [2.98, 4.292, 6.012], [6.525, 7.756, 2.989], [10.007, 6.739, 1.998], [10.293, 7.376, 9.299], [0.15, 7.464, 5.979], [0.504, 4.812, 6.635], [0.211, 2.305, 4.791], [2.27, 6.069, 4.397], [4.842, 6.258, 8.049], [6.403, 7.872, 6.543], [8.784, 6.563, 7.223], [1.78, 4.172, 2.689], [0.272, 9.93, 0.095], [8.629, 9.807, 9.244], [3.475, 6.309, 10.06], [6.635, 5.284, 5.907], [5.081, 3.1, 4.981], [2.848, 2.195, 4.085], [8.43, 2.625, 9.124], [1.413, 9.985, 5.21], [6.155, 1.484, 9.38], [4.893, 5.742, 3.737], [1.765, 2.005, 7.106], [7.291, 4.318, 3.329], [2.107, 6.756, 1.346], [10.317, 5.012, 3.788], [8.833, 9.394, 6.157], [8.954, 0.599, 0.551], [9.636, 4.591, 0.325], [7.189, 2.629, 1.083], [0.119, 2.946, 8.871], [6.562, 10.543, 7.075], [0.525, 9.608, 7.964], [1.332, 0.228, 2.783], [9.663, 1.093, 6.993], [7.825, 1.577, 4.335], [2.969, 8.688, 10.419], [4.651, 3.768, 2.328], [7.693, 6.062, 1.472]], "Si": [[9.444, 9.93, 10.713], [6.969, 2.637, 8.481], [0.733, 9.761, 3.719], [2.023, 5.079, 7.095], [3.312, 7.335, 0.523]], "Zr": [[9.116, 6.66, 10.622], [2.124, 10.631, 0.442], [9.768, 2.6, 10.588]]}}, "structure_relaxed_by_dft": {"cubic_cell_side_angstrom": 10.744, "positions_angstrom": {"Hf": [[6.169, 6.827, 4.774], [7.022, 3.436, 5.18], [8.111, 0.388, 6.013], [2.184, 7.808, 5.344], [8.749, 4.369, 2.22], [5.121, 2.567, 0.831], [9.647, 5.792, 5.543], [4.417, 4.592, 9.219], [4.986, 9.461, 6.192], [3.542, 7.747, 8.546], [6.839, 6.257, 7.804], [5.785, 5.56, 1.897], [2.106, 2.476, 9.256], [0.894, 2.315, 3.049], [3.942, 0.677, 3.184], [7.858, 1.142, 2.319], [8.643, 8.239, 2.861], [9.813, 8.307, 7.51], [0.912, 6.111, 2.784], [6.524, 10.251, 9.182], [3.425, 4.313, 3.898], [10.481, 2.782, 6.72], [5.559, 9.193, 2.068], [3.766, 2.383, 6.298], [1.874, 10.664, 7.161]], "O": [[7.46, 6.906, 9.541], [6.941, 2.24, 6.91], [5.737, 1.07, 2.241], [5.037, 9.066, 8.467], [3.452, 1.321, 1.295], [7.452, 9.92, 2.632], [3.021, 8.969, 6.972], [9.89, 9.74, 3.483], [1.03, 1.825, 0.261], [4.248, 7.872, 5.063], [6.4, 4.233, 8.489], [2.468, 0.438, 9.178], [4.18, 2.809, 8.122], [8.91, 3.886, 5.98], [9.735, 2.451, 2.181], [4.657, 7.301, 1.319], [1.277, 8.213, 3.432], [3.496, 3.241, 10.483], [8.769, 8.615, 0.744], [3.569, 9.721, 2.111], [5.206, 10.141, 4.201], [2.345, 6.653, 7.124], [5.985, 9.768, 0.242], [5.541, 4.581, 0.147], [3.803, 0.419, 6.256], [8.356, 6.985, 4.455], [2.331, 4.472, 8.502], [3.011, 4.299, 5.984], [6.553, 7.58, 2.866], [9.943, 6.869, 1.996], [10.275, 7.316, 9.267], [0.137, 7.408, 5.918], [0.508, 4.772, 6.567], [0.198, 2.261, 4.809], [2.178, 6.03, 4.358], [4.802, 6.276, 8.024], [6.383, 7.854, 6.487], [8.753, 6.483, 7.183], [1.736, 4.138, 2.666], [0.245, 9.905, 0.069], [8.577, 9.756, 9.169], [3.436, 6.281, 10.021], [6.548, 5.25, 5.958], [5.053, 3.05, 4.914], [2.831, 2.188, 4.069], [8.42, 2.675, 9.105], [1.434, 9.948, 5.163], [6.144, 1.564, 9.48], [4.801, 5.756, 3.728], [1.773, 1.994, 7.053], [7.151, 4.523, 3.454], [2.013, 6.673, 1.315], [10.117, 4.928, 3.667], [8.795, 9.345, 6.122], [8.852, 0.598, 0.492], [9.742, 4.528, 0.372], [7.352, 2.848, 1.321], [0.164, 2.907, 8.829], [6.539, 10.516, 7.085], [0.541, 9.528, 7.893], [1.346, 0.233, 2.721], [9.594, 1.078, 7.016], [7.826, 1.618, 4.324], [2.915, 8.658, 10.415], [4.63, 3.766, 2.312], [7.667, 5.818, 1.314]], "Si": [[9.372, 9.881, 10.643], [6.944, 2.678, 8.494], [0.743, 9.749, 3.677], [2.018, 5.072, 7.045], [3.227, 7.282, 0.533]], "Zr": [[9.117, 6.638, 10.639], [2.104, 10.607, 0.459], [9.809, 2.56, 10.532]]}}, "run_times": ["melt and quench on the learned potential PET-MAD-S 1.6 (with VASP's single points, to correct its pressure), 6 runs (99 to 102 atoms): 6,581 to 7,286 s each on 4 vCPUs (AMD EPYC).", "r²SCAN+rVV10 relaxation in VASP, 6 runs (99 to 102 atoms): 382 to 2,303 s each on 16 vCPUs (AMD EPYC).", "r²SCAN response to a field in VASP, 4 runs (99 to 102 atoms): 1,429 to 2,939 s each on 16 vCPUs (AMD EPYC).", "r²SCAN+rVV10 force constants in VASP, 4 runs (99 to 102 atoms): 533 to 1,309 s each on 16 vCPUs (AMD EPYC, Intel Xeon).", "r²SCAN+rVV10 elastic constants in VASP, 6 runs (99 to 102 atoms): 954 to 2,277 s each on 16 vCPUs (AMD EPYC, Intel Xeon).", "HSE06 levels in VASP, 4 runs (99 to 102 atoms): 183 to 259 s each on 16 vCPUs (AMD EPYC, Intel Xeon).", "r²SCAN optical spectrum in VASP, 4 runs (99 to 102 atoms): 731 to 986 s each on 16 vCPUs (AMD EPYC, Intel Xeon)."]}